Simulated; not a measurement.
{"formula": "RbSiHSe3", "space_group": "C2/m", "property": "refractive index and optical absorption", "method": {"name": "r²SCAN+rVV10 by independent particles, moved to HSE06's gap, without excitons, local fields, phonons or spin–orbit coupling", "program": "dft", "known_error": "In our tests on 54 crystals with direct gaps over 1.2 eV, it missed the refractive index measured below the gap by 3% on average, while Abbe numbers were about a quarter too high, and absorption near the edge was often only half the measured."}, "notes": ["The onsets share the error of HSE06's gap. In our tests on 150 semiconductors to which it gave 1 to 4 eV, HSE06 missed the measured gap by 0.3 eV on average, and was up to about 1 eV too narrow in ionic ones.", "Coordinates of k are in the reciprocal axes of the conventional cell.", "The remaining notes are on the crystal's structure and ground state.", "The gap in r²SCAN+rVV10 is typically 20 to 30% too narrow, by our tests."], "values": {"refractive_index_at_long_wavelengths": 2.24, "electronic_permittivity": 5.02, "refractive_index_at_589_nm": 2.36, "refractive_index_at_589_nm_by_polarisation": {"at 24° from a": 2.24, "along b": 2.29, "at 44° from c": 2.54}, "birefringence_at_long_wavelengths": 0.251, "birefringence_at_589_nm": 0.305, "abbe_number": null, "onset_of_direct_absorption_at_1_per_μm_eV": 3.26, "onset_above_band_gap_eV": 0.54, "onset_of_direct_absorption_at_10_per_μm_eV": 3.67, "direct_absorption_at_589_nm_per_μm": 0, "efficiency_of_an_ideal_solar_cell_0.5_μm_thick_by_direct_absorption_percent": 2.7}, "structure": {"cell": {"a": 13.211, "b": 7.435, "c": 6.578, "beta": 110.47}, "sites": [["Rb", "4i", 0.1484, 0, 0.7606], ["Si", "4i", 0.4353, 0, 0.6478], ["H", "4g", 0, 0.2439, 0], ["Se", "4i", 0.3795, 0, 0.274], ["Se", "8j", 0.1157, 0.241, 0.2418]], "relaxed_in": "r²SCAN+rVV10", "starting_structure": "a calculated one from the Alexandria database"}, "ground_state": {"method": "r²SCAN+rVV10", "program": "dft", "energy_above_hull_meV_per_atom": 20, "magnetic_order": "none"}, "notes_on_the_results": {"notes": ["Every transition is moved up by 0.55 eV, which makes the least direct gap 2.74 eV, as in HSE06. That is also its band gap, to within 0.02 eV.", "The transition across r²SCAN+rVV10's least direct gap, at the zone-boundary point k = (0, 0, 0.5), is forbidden or nearly so: its Kane energy 2|p|²/m is under 0.01 eV. The first transition at that point whose mean Kane energy is 1 eV or more lies 0.92 eV higher.", "Direct absorption that is under 1 per μm, but can still matter in a thick piece, begins at the least direct gap of 2.74 eV.", "Some polarisation reaches 1 per μm at 3.11 eV, and at 3.42 eV all of them do, a spread of 0.31 eV. The first polarisation lies along b and the last along a, 90° apart.", "Up to 10 eV, the mean ε₂, smoothed by 0.1 eV, has a peak of 9.3 at 7.6 eV.", "The mean index rises by 0.1006 from 656 to 486 nm, for an Abbe number of 13.5, which doesn't count, since the crystal absorbs at or near those wavelengths.", "Sunlight (AM1.5G) offers 3.7 mA/cm² above the band gap of 2.73 eV, of which a film 500 nm thick on a mirror, with no reflection at its front, absorbs 1.2. With only the radiative loss of a perfect absorber with that gap, a film's efficiency would be 2.7%."]}, "run_times": {"this_property": ["HSE06 single point with band energies (12 atoms, 32 k-points, bands at 2 k-points): 20 s on 16 vCPUs (Intel Xeon).", "r²SCAN+rVV10 single point with independent-particle optics (12 atoms, 60 k-points, 118 bands, k·p interpolation between the k-points): 87 s on 4 vCPUs (Intel Xeon).", "r²SCAN+rVV10 single point with independent-particle optics (12 atoms, 60 k-points, 1 k-point for the optics, 22 empty bands): 37 s on 4 vCPUs (Intel Xeon).", "Together these used 14 vCPU-minutes."]}}